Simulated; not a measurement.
{"formula": "AgSc(SeO4)2", "space_group": "C2/m", "property": "dielectric response", "method": {"name": "r²SCAN perturbation theory, at 0 K", "program": "dft", "known_error": "In our tests against measurements, in r²SCAN, electronic permittivities under 5, in transition metals' compounds, were typically 10% off (4 crystals), and static ones under 20 were 4% off (85, mostly measured at room temperature)."}, "notes": ["The indices and the reflectance, at normal incidence, hold well below the gap and above the vibrations, and the polarisability is by Clausius and Mossotti's relation. A single permittivity is a mean over directions, and the single index and the reflectance follow from the mean electronic permittivity. The principal indices are listed lowest first, and the birefringence is their spread.", "Tensors have x along a and y in the plane of a and b, and a Born tensor is that of the atom at its site's listed position, with a row for each direction of the field. An element's sites are numbered in the structure's order.", "The listed frequencies are harmonic, at Γ and transverse, with each degenerate set given once. Stability away from Γ wasn't calculated.", "The remaining notes are on the crystal's structure and ground state.", "r²SCAN puts Cu's and Ag's filled d levels too high, so such a compound's gap is typically 0.8 to 1.5 eV too narrow, and can close."], "values": {"static_permittivity": 9.57, "electronic_permittivity": 3.23, "ionic_permittivity": 6.34, "refractive_index": 1.8, "principal_refractive_indices": [1.765, 1.803, 1.823], "birefringence": 0.058, "reflectance_below_the_gap": 0.081, "electronic_polarisability_Å3_per_formula_unit": 17.9, "static_permittivity_tensor": [[7.88, 0, 0.29], [0, 13.7, 0], [0.29, 0, 7.1]], "electronic_permittivity_tensor": [[3.3, 0, 0.07], [0, 3.25, 0], [0.07, 0, 3.14]], "born_charges_e": [{"site": "Ag", "mean": 1.39, "tensor": [[1.44, 0, -0.12], [0, 1.25, 0], [0.17, 0, 1.48]]}, {"site": "Sc", "mean": 4.35, "tensor": [[4.52, 0, 1.01], [0, 4.65, 0], [-0.96, 0, 3.9]]}, {"site": "Se", "mean": 3.86, "tensor": [[3.88, 0, -0.18], [0, 4.26, 0], [0.11, 0, 3.45]]}, {"site": "O1", "mean": -1.82, "tensor": [[-2.84, 0, 0.92], [0, -1.05, 0], [1.06, 0, -1.58]]}, {"site": "O2", "mean": -1.2, "tensor": [[-1.19, 0, -0.32], [0, -0.92, 0], [-0.36, 0, -1.5]]}, {"site": "O3", "mean": -1.85, "tensor": [[-1.41, -0.96, -0.43], [-0.81, -2.62, -0.65], [-0.21, -0.54, -1.53]]}], "infrared_active_frequencies_cm-1": [38, 85, 88, 98, 158, 182, 240, 245, 330, 340, 344, 384, 408, 465, 786, 812, 868, 922], "permittivity_that_each_adds": [1.48, 0.44, 0.25, 0.08, 0.13, 0.01, 0.89, 1.34, 0.13, 0.26, 0.14, 0.29, 0.01, 0.18, 0.31, 0.21, 0.12, 0.06], "other_optical_frequencies_cm-1": [90, 94, 141, 145, 217, 269, 328, 365, 381, 390, 477, 796, 824, 893, 956], "highest_polar_longitudinal_frequency_cm-1": 964}, "structure": {"cell": {"a": 8.59, "b": 5.611, "c": 7.308, "beta": 91.4}, "sites": [["Ag", "2a", 0, 0, 0], ["Sc", "2c", 0, 0, 0.5], ["Se", "4i", 0.3531, 0, 0.2694], ["O", "4i", 0.233, 0, 0.4414], ["O", "4i", 0.2693, 0, 0.0695], ["O", "8j", 0.0337, 0.2614, 0.7061]], "relaxed_in": "r²SCAN", "starting_structure": "a calculated one, made by putting other elements into a structure from the Materials Project or the Crystallography Open Database and relaxing it with the learned potential PET-OMat"}, "ground_state": {"method": "r²SCAN", "program": "dft", "energy_above_hull_meV_per_atom": 12, "magnetic_order": "none"}, "notes_on_the_results": {"notes": ["Of the 6.34 that the ions add to the mean permittivity, 1.48 comes from the vibration at 38 cm⁻¹ (kinetic energy 73% Ag and 14% O), 1.34 from that at 245 cm⁻¹ (57% Sc and 43% O) and 0.89 from that at 240 cm⁻¹ (66% Sc and 28% O). The polar vibrations' mean frequency, weighted by what each adds and taken over inverse squares, is 73 cm⁻¹.", "The lowest optical vibration's kinetic energy is 73% Ag and 14% O, and the highest one's 78% O and 22% Se.", "The structure's symmetry forbids piezoelectricity."]}, "run_times": {"this_property": ["r²SCAN DFPT Γ-point phonons, permittivity and Born charges with their ground state (12 atoms, 96 k-points, further k-points of its own for the field's response): 31 s on 16 vCPUs (AMD EPYC)."]}}